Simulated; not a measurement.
{"formula": "EuTe", "space_group": "Fm-3m", "property": "permittivity and refractive index", "units": {}, "notes": ["The starting structure is a measured one from the Crystallography Open Database, with 2 atoms in the primitive cell.", "Each ground state has the lowest of a few collinear magnetic orders, which needn't be the real crystal's.", "A method without structure_from relaxed the crystal itself. Its time sums all of its runs on this crystal, with any search of magnetic orders. A method with structure_from starts from that ground state, whose runs its time leaves out, and so does one with relaxed_again_from, which then relaxes the crystal by its own method. Runs on elements and free atoms, which many crystals share, are mostly left out too. Machines differ, so like runs' times can differ severalfold. K-points are counted before symmetry."], "calculated": {"hybrid functionals": [{"method": "B3LYP", "program": "our DFT code", "structure_from": "B3LYP", "calculation": "the dielectric response", "magnetic_order_of_its_ground_state": "antiferromagnetic, undecided", "qualified_as": {"refractive index": "of the electrons alone, at long wavelengths", "birefringence": "of the electrons alone, at long wavelengths; in size"}, "values": {"static permittivity": 13.1, "electronic permittivity": 5.98, "refractive index": 2.45, "birefringence": 0.0}, "vCPU_hours": 10, "longest_run": "Our DFT code, B3LYP DFPT permittivity and Born charges with their ground state (4 atoms, 256 k-points, spin-polarised): 10 min on 32 vCPUs (AMD EPYC)"}, {"method": "HSE06+D3", "program": "our DFT code", "structure_from": "HSE06+D3", "calculation": "the dielectric response", "magnetic_order_of_its_ground_state": "ferromagnetic, undecided", "qualified_as": {"refractive index": "of the electrons alone, at long wavelengths", "birefringence": "of the electrons alone, at long wavelengths; in size"}, "values": {"static permittivity": 11.7, "electronic permittivity": 7.13, "refractive index": 2.67, "birefringence": 0.0}, "vCPU_hours": 1.4, "longest_run": "Our DFT code, HSE06+D3 DFPT Γ-point phonons with their ground state (2 atoms, 8×8×8 k-mesh, spin-polarised): 1.8 min on 32 vCPUs (AMD EPYC)"}, {"method": "HSEsol", "program": "our DFT code", "structure_from": "HSEsol", "calculation": "the dielectric response", "magnetic_order_of_its_ground_state": "antiferromagnetic, undecided", "qualified_as": {"refractive index": "of the electrons alone, at long wavelengths", "birefringence": "of the electrons alone, at long wavelengths; in size"}, "values": {"static permittivity": 12.0, "electronic permittivity": 6.74, "refractive index": 2.6, "birefringence": 0.0}, "vCPU_hours": 11, "longest_run": "Our DFT code, HSEsol DFPT permittivity and Born charges with their ground state (4 atoms, 64 k-points, 128-point k-mesh for the field's response in a reduced basis, 3×3×3 k-mesh for the exact exchange in that response, spin-polarised): 14 min on 32 vCPUs (AMD EPYC)"}, {"method": "r²SCAN with independent particles and HSE06's gap", "program": "our DFT code", "structure_from": "HSE06", "calculation": "an absorption spectrum", "magnetic_order_of_its_ground_state": "antiferromagnetic", "qualified_as": {"refractive index": "at long wavelengths", "birefringence": "at long wavelengths; in size"}, "notes": ["r²SCAN misplaces the f levels of Eu, so the transitions from or to them are unreliable."], "values": {"electronic permittivity": 6.68, "refractive index": 2.58, "birefringence": 0.0795}, "vCPU_hours": 2.1, "longest_run": "Our DFT code, r²SCAN single point with independent-particle optics (4 atoms, 1,372 k-points, 50 empty bands, spin-polarised): 7.3 min on 16 vCPUs (Intel Xeon)"}]}, "without_a_value": [{"methods": ["the dielectric response, on r²SCAN+rVV10 in our DFT code"], "why": "Our set-up doesn't run it: A permittivity needs an insulator, and this crystal has no gap, or almost none. That goes by its ground state in r²SCAN+rVV10, and not by the real crystal."}, {"methods": ["the dielectric response, on HSE06 in our DFT code", "the dielectric response, on PBE0 in our DFT code"], "why": "It gave no result. The electrons, or their response, did not reach self-consistency."}, {"methods": ["the dielectric response, on r²SCANh in our DFT code"], "why": "It ran, and gave no value of this that we count. Its report says: A magnet's response isn't set up here in r²SCANh, and r²SCAN gave no gap of 0.3 eV or more."}, {"methods": ["the dielectric response, on r²SCAN0 in our DFT code"], "why": "It ran, and gave no value of this that we count. Its report says: A magnet's response isn't set up here in r²SCAN0, and r²SCAN gave no gap of 0.3 eV or more."}, {"methods": ["the dielectric response, on LDA in our DFT code"], "why": "Our set-up doesn't run it: A permittivity needs an insulator, and this crystal has no gap, or almost none. That goes by its ground state in LDA, and not by the real crystal."}, {"methods": ["the dielectric response, on PBEsol in our DFT code"], "why": "Our set-up doesn't run it: A permittivity needs an insulator, and this crystal has no gap, or almost none. That goes by its ground state in PBEsol, and not by the real crystal."}, {"methods": ["the dielectric response, on RPBE in our DFT code"], "why": "Our set-up doesn't run it: A permittivity needs an insulator, and this crystal has no gap, or almost none. That goes by its ground state in RPBE, and not by the real crystal."}, {"methods": ["the dielectric response, on revPBE in our DFT code"], "why": "Our set-up doesn't run it: A permittivity needs an insulator, and this crystal has no gap, or almost none. That goes by its ground state in revPBE, and not by the real crystal."}, {"methods": ["the dielectric response, on BLYP in our DFT code"], "why": "Our set-up doesn't run it: A permittivity needs an insulator, and this crystal has no gap, or almost none. That goes by its ground state in BLYP, and not by the real crystal."}, {"methods": ["the dielectric response, on revPBE+D3 in our DFT code"], "why": "Our set-up doesn't run it: A permittivity needs an insulator, and this crystal has no gap, or almost none. That goes by its ground state in revPBE+D3, and not by the real crystal."}, {"methods": ["the dielectric response, on r²SCAN in our DFT code", "the electrons' response (functional: pbesol)", "the electrons' response (functional: r2scan)", "the electrons' response (functional: hse06)"], "why": "Our set-up doesn't run it: A permittivity needs an insulator, and this crystal has no gap, or almost none. That goes by its ground state in r²SCAN, and not by the real crystal."}, {"methods": ["the dielectric response, on r²SCAN+D3 in our DFT code"], "why": "Our set-up doesn't run it: A permittivity needs an insulator, and this crystal has no gap, or almost none. That goes by its ground state in r²SCAN+D3, and not by the real crystal."}, {"methods": ["the dielectric response, on r²SCAN+D4 in our DFT code"], "why": "Our set-up doesn't run it: A permittivity needs an insulator, and this crystal has no gap, or almost none. That goes by its ground state in r²SCAN+D4, and not by the real crystal."}, {"methods": ["an absorption spectrum (gap: G0W0)"], "why": "Our set-up doesn't run it: VASP has no PAW file for GW of Eu."}, {"methods": ["an absorption spectrum with spin–orbit coupling"], "why": "Our set-up doesn't run it: A magnet's spectrum with spin–orbit coupling hasn't been set up here."}, {"methods": ["the dielectric response, on PBE in our DFT code"], "why": "Our set-up doesn't run it: A permittivity needs an insulator, and this crystal has no gap, or almost none. That goes by its ground state in PBE, and not by the real crystal."}, {"methods": ["the dielectric response, on PBE+D3 in our DFT code"], "why": "Our set-up doesn't run it: A permittivity needs an insulator, and this crystal has no gap, or almost none. That goes by its ground state in PBE+D3, and not by the real crystal."}]}